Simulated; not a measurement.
{"title": "the first reaction of F• near the Ge–Ge back bond of (*Ge)(*Si)GeF₂, on Si₀.₅Ge₀.₅(100)-(2×1), with one F on each dimer atom (after 1 F₂), at site 5", "sort": "an etchant's first reaction at a bond", "process": "chemical etching, by neutral molecules or atoms in a vacuum, with no ions, light or solvent", "equation": "the surface + F(g) → F (on its neighbour Ge46), with none of the surface's bonds parted", "notation": "A star marks an atom that is bound to the rest of the solid, a dot a dangling bond, and (g) one molecule or atom in the gas.", "surface": "Si₀.₅Ge₀.₅(100)-(2×1), with one F on each dimer atom. It was made from the H-ended face, with F in place of each H. The surface had already been through (*Ge)(*Si)(*SiF)GeF + F₂(g) → (*Ge)(*Si)GeF₂ + *SiF₂. Each earlier step gave the lowest such product that a search found, whatever its barrier.", "molecules": ["F, fluorine atom"], "method": {"slab": "The slab was cut from the bulk crystal, with 7 atomic layers and an H-capped back. The lowest 2 layers and their H are held. For this record DFT relaxed all but the 32 held atoms of the slab's 82 (Ge₂₈Si₂₈H₁₆F₁₀), in a periodic cell of 11.07 by 11.07 Å at 90° (1.22 nm²) that is 25 Å high.", "dft": "Plane-wave PAW DFT, with a cutoff of 570 eV (around which the plane waves fade out), a 2×2 mesh of k-points shifted from Γ by 0.5 and 0.5 of a step, Gaussian smearing of 0.01 eV and a dipole correction. Each gas is one molecule in a box, at the same cutoff. Structures were converged on r²SCAN+rVV10's own forces, to 0.03 eV/Å unless a doubt says otherwise, by our optimiser, in which a learned potential only chooses the next point. Each energy is then a single point with a search for lower electronic states, magnetic ones included. The values in HSE06-D3(BJ), rev-vdW-DF2 and RPBE are such single points on r²SCAN+rVV10's structures, and not those methods' own minima or saddles. RPBE has no dispersion term, so can put a state that dispersion binds, as it does a large adsorbed molecule, far too high.", "search": "Paths were searched with the potential PET-MAD (PET-MAD-S 1.6, learned from r²SCAN without spin), with D3(BJ) added. From 2 choices of reacting atoms it relaxed 112 poses with the bonds half made, tried to climb from 6 of them to saddles, and drove the bonds from 10 other starts, and found 9 paths, repeats included. The choices were of these sorts: at the reacting atom; at its neighbour. One of the lowest paths was then tried in DFT. A lower path, or another reaction altogether, may exist. Any barrier between the gas and the path's start wasn't searched for in DFT. Beside those counts, a second search from 23 new starts, with another learned potential, offered DFT two further paths. Paths that begin after some other reaction were refused. That was so for 4 of the first search's tries, so another reaction may come first.", "zero_point_terms": "They are harmonic, from the vibrations of 6 atoms at and around the reacting bonds, with all the others held.", "warnings": "The optimiser's points go through the program's interface for dynamics, which can warn of a trajectory's energy whenever the search jumps to an unrelated structure. A real change of electronic state at a given structure shows against its single point, and is then listed as a doubt."}, "known_errors": ["For five abstractions of H from silanes and germane by H or Br atoms in the gas, whose measured activation energies are 0.03 to 0.22 eV, r²SCAN+rVV10 and HSE06-D3(BJ) gave no barrier, and CCSD(T) on r²SCAN+rVV10's paths was 67% too low, so all missed our mark. The highest step of one atom's removal didn't predict the measured activation energies of eight whole etches of Si and SiO₂, and missed our mark. Three of those, all by halogens or their atoms, had a stage for which no path to a stable product was found, and the other five were off by 0.8 eV on average (about 80%).", "In a random 44 steps with a whole barrier, a harder search from another seed moved that by a mean 0.04 eV (3%), and lowered no highest saddle by over 0.05 eV, but in two it found only a barrier 0.3 or 0.5 eV (5 or 48%) higher. Of eight with a partial or stray path, it lowered one by 1.05 eV (75% of those barriers' mean). Of 11 with no barrier, it gave a saddle in one. ", "Energies are electronic ones, extrapolated to no smearing, with no zero-point, thermal or entropy terms and no spin–orbit coupling. They hold for this slab and coverage, and the slab's size wasn't varied for this case.", "A surface that earlier steps prepared may not be in its lowest form. ", "Only this bond was searched, so the etchant may react more easily at another. "], "doubts": ["Semilocal DFT spreads an unpaired electron too widely, which usually lowers a radical's barriers, and can remove them.", "The alloy is one random arrangement, with each layer half Ge and every dimer Si–Ge, whereas Ge gathers at a real face.", "Some of these results are doubtful; see the notes after them."], "reacting_bonds": {"mechanism_searched": "A search for the cleavage of just this bond found no path from the whole etchant and surface. So this one asked only for the radical's binding to either of its atoms, and the equation tells what followed.", "how_the_search_began": "at its neighbour", "bonds_to_form": ["Ge46–F83"]}, "outcome": "No barrier was found along this path. DFT followed it downhill to the reacted state. It starts 0.18 eV below the reactants apart, with the gas's nearest atom 3.0 Å from one of the surface's.", "values": [{"quantity": "barrier from the path's start to its end", "definition": "No saddle was found, in r²SCAN+rVV10. The other methods didn't test that.", "eV": {"r²SCAN+rVV10": 0.0}}, {"quantity": "reaction energy", "definition": "The energy of the path's end less that of the reactants apart. It's negative where the step releases energy. The product is the minimum in which this path ends, and may not be the lowest.", "eV": {"r²SCAN+rVV10": -2.72, "HSE06-D3(BJ)": -2.25, "rev-vdW-DF2": -3.12, "RPBE": -2.61}, "agreement": "The slab's 3 methods with dispersion agree on the sign, and span 0.87 eV, or 32% of r²SCAN+rVV10's value. RPBE, without dispersion, has the same sign as r²SCAN+rVV10.", "zero_point_term_to_add_eV": {"r²SCAN+rVV10": 0.03}}], "states": {"about": "All of these are r²SCAN+rVV10's, unless a key names another method. An atom's number is its place in the cell, and a bonded neighbour is any atom within about 1.3 times the sum of the covalent radii, which at a saddle can be a mere contact. Energies count from the surface before the step, with any arriving gas far away. Bader's charges are left out where their basins were doubtful, and on a slab with covalent bonds between like atoms, where their signs can mislead. Löwdin's are on another scale, and are too positive by the electrons that their orbitals miss, as their mean shows. Atoms' moments are Hirshfeld's. A slab's gap and edges are those of the whole thin slab at its k-points, surface states and underside included, so they aren't the material's own. Those points omit Γ, so they can overstate even the slab's gap, and serve only to compare states. The dipole is the whole cell's, and is positive where its positive end is on top.", "in_order": [{"state": "the surface before the step", "is": "a minimum", "bonded_neighbours_Å": {"Ge46": "Si53 2.37, Ge54 2.43, Ge38 2.44, Ge33 2.45"}, "loewdin_charges_e": {"Ge46": -0.1, "mean of all atoms": 0.04}, "gap_eV": {"r²SCAN+rVV10": 1.48, "HSE06-D3(BJ)": 1.9}, "band_edges_from_the_vacuum_eV": {"r²SCAN+rVV10": {"highest_filled": -7.02, "lowest_empty": -5.54}, "HSE06-D3(BJ)": {"highest_filled": -7.37, "lowest_empty": -5.47}}, "dipole_e_Å": -1.4}, {"state": "the arriving gas", "is": "an atom of F", "bonded_neighbours_Å": {"F83": "none"}, "loewdin_charges_e": {"F83": 0.0, "mean of all atoms": 0.0}, "moments_muB": {"molecule": 1.0, "F83": 1.0}}, {"state": "the path's start", "is": "no minimum, but the point from which DFT's free relaxation began, as the potential's search placed it", "energy_eV": -0.18, "lengths_Å": {"Ge46–F83": 4.74}}, {"state": "the path's end", "is": "a minimum", "energy_eV": -2.72, "lengths_Å": {"Ge46–F83": 1.84}, "bonded_neighbours_Å": {"Ge46": "F83 1.84, Si53 2.38, Ge54 2.45, Ge33 2.51, Ge38 2.92", "F83": "Ge46 1.84"}, "loewdin_charges_e": {"Ge46": 0.34, "F83": -0.5, "mean of all atoms": 0.04}, "gap_eV": {"r²SCAN+rVV10": 0.0, "HSE06-D3(BJ)": 0.0}, "dipole_e_Å": -1.55}]}, "structures": {"about": "Positions in Å of the reacting groups and the atoms that hold them, with the vacuum along +z. The minima and saddles are r²SCAN+rVV10's. The slab is periodic in its plane, so two bonded atoms may be printed a cell apart.", "the path's start": "Ge33 2.72 5.46 12.61; Ge38 0.02 8.35 12.45; Ge46 1.27 6.90 13.98; Si53 -0.57 6.01 15.21; Ge54 2.96 8.20 15.16; F83 2.21 5.41 18.38", "the path's end": "Ge33 2.73 5.50 12.56; Ge38 0.07 8.26 12.50; Ge46 1.45 6.56 14.44; Si53 -0.71 6.04 15.30; Ge54 3.05 8.22 15.27; F83 2.10 5.18 15.48"}, "notes_on_the_results": {"doubts": ["In the path's end the total moment doesn't fit the number of electrons, since levels are partly filled over the k-points. That is no true spin state of one reacting site."]}, "run_times": ["r²SCAN+rVV10 relaxation, with the learned potential PET-MAD choosing the steps, 6 runs (80 to 83 atoms): 42 to 3,123 s each on 16 vCPUs (AMD EPYC, Intel Xeon).", "r²SCAN+rVV10 single point, with a search for lower electronic states, 8 runs (80 to 83 atoms): 64 to 701 s each on 16 vCPUs (AMD EPYC, Intel Xeon).", "search for the lowest product with the learned potential PET-MAD and D3(BJ), 2 runs (82 to 83 atoms): 153 to 214 s each on 16 vCPUs (AMD EPYC, Intel Xeon).", "r²SCAN+rVV10 relaxation of a molecule in the DFT code, with the learned potential PET-MAD choosing the steps, 2 runs (1 to 2 atoms): 16 to 19 s each on 8 vCPUs (AMD EPYC).", "r²SCAN+rVV10 single point of a molecule in the DFT code, with a search for lower electronic states, 2 runs (1 to 2 atoms): 18 to 22 s each on 8 vCPUs (AMD EPYC).", "relaxations with the learned potential PET-MAD and D3(BJ) (82 atoms): 89 s on 8 vCPUs (Intel Xeon).", "search for the step's paths with the learned potential PET-MAD and D3(BJ), 2 runs (83 atoms): 471 to 4,422 s each on 16 vCPUs (AMD EPYC, Intel Xeon).", "starts for a second search with the learned potential PET-MAD and D3(BJ), 2 runs (83 atoms): 129 to 151 s each on 8 vCPUs (AMD EPYC, Intel Xeon).", "searches for saddles and their ends with a learned potential, and not DFT, 2 runs (83 atoms): 42 to 53 s each on one shared H100.", "r²SCAN+rVV10 search for saddles and their ends in the DFT code, with the learned potential PET-MAD choosing the steps, 3 runs (83 atoms): 2,535 to 28,344 s each on 16 vCPUs (AMD EPYC, Intel Xeon).", "single points on a second search's paths with the learned potential PET-MAD and D3(BJ) (83 atoms): 116 s on 4 vCPUs (AMD EPYC).", "rev-vdW-DF2 single point of a molecule in the DFT code, with a search for lower electronic states (1 atoms): 17 s on 8 vCPUs (AMD EPYC).", "RPBE single point of a molecule in the DFT code, with a search for lower electronic states (1 atoms): 8 s on 8 vCPUs (AMD EPYC).", "HSE06-D3(BJ) single point of a molecule in the DFT code, with a search for lower electronic states (1 atoms): 10 s on 8 vCPUs (AMD EPYC).", "rev-vdW-DF2 single point, with a search for lower electronic states, 2 runs (82 to 83 atoms): 79 s each on 16 vCPUs (AMD EPYC).", "RPBE single point, with a search for lower electronic states, 2 runs (82 to 83 atoms): 91 to 237 s each on 16 vCPUs (Intel Xeon).", "HSE06-D3(BJ) single point, with a search for lower electronic states, 2 runs (82 to 83 atoms): 21 s each on one H100.", "r²SCAN+rVV10 force constants by finite differences in the DFT code, 2 runs (82 to 83 atoms): 710 to 1,312 s each on 16 vCPUs (Intel Xeon).", "r²SCAN+rVV10 force constants by finite differences in the DFT code (1 atoms): 24 s on 8 vCPUs (AMD EPYC).", "search for open lines to the bond with the learned potential PET-MAD and D3(BJ) (83 atoms): 671 s on 16 vCPUs (Intel Xeon).", "r²SCAN+rVV10 search for a direct attack in the DFT code, with the learned potential PET-MAD choosing the steps, 5 runs (83 atoms): 1,766 to 4,062 s each on 16 vCPUs (AMD EPYC, Intel Xeon 6975P-C)."]}